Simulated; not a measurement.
{"formula": "KBO2", "space_group": "R-3c", "property": "relaxed structure and ground state", "method": {"name": "revPBE+D3", "program": "dft", "in_general": "The crystal is relaxed with density functional theory in a plane-wave PAW code, using revPBE+D3, with spin. That is revPBE, a GGA functional, with the D3(BJ) correction for dispersion forces. DFT starts from a learned potential's guess (PET-MAD or PET-OMat) where that lies near the starting structure, and from the starting structure too where the guess goes far. A few collinear magnetic orders are tried wherever a moment survives, and the relaxation keeps the starting symmetry unless such an order lowers it. All this is at 0 K, for perfectly ordered crystals, without zero-point energy, spin–orbit coupling or a Hubbard U."}, "structure": {"cell": {"a": 12.914, "c": 7.242}, "sites": [["K", "18e", 0.4412, 0, 0.25], ["B", "18e", 0.1124, 0, 0.25], ["O", "18e", 0.215, 0, 0.25], ["O", "18e", 0.8919, 0, 0.25]], "relaxed_in": "revPBE+D3", "starting_structure": "a measured one from the Crystallography Open Database", "before_relaxation": {"space_group": "R-3c", "cell": {"a": 12.76, "c": 7.34}, "sites": [["K", "18e", 0.4387, 0, 0.25], ["B", "18e", 0.1111, 0, 0.25], ["O", "18e", 0.2157, 0, 0.25], ["O", "18e", 0.8916, 0, 0.25]]}}, "values": {"volume_Å3_per_atom": 14.53, "density_g_per_cm3": 2.34, "formation_energy_eV_per_atom": -2.281, "band_gap_eV": 4.55, "least_direct_gap_eV": 4.55, "magnetic_order": "none"}, "measured": ["Measured at an unlisted temperature: a = 12.760 Å and c = 7.340 Å (Schneider and Carpenter, Acta Crystallographica B 26, 1189, 1970; COD 2106433). The relaxed volume is 1.1% larger. In the measured cell, the relaxed fractional coordinates put every atom within 0.04 Å of its measured place."], "notes_on_the_results": {"notes": ["Relaxed KBO₂: space group R-3c, 24 atoms in the primitive cell, 14.53 Å³ per atom, 2.34 g/cm³", "Neighbours: K has 7 O at 2.79 to 2.92 Å. B has 3 O (1 at 1.32 and 2 at 1.42 Å). O1 has 1 B at 1.32 Å and 5 K (2 at 2.80, 2 at 2.82 and 1 at 2.92 Å). O2 has 2 B at 1.42 Å (124° apart) and 2 K at 2.79 Å. The shortest K–B distance is 3.13 Å and K–K 3.41 Å.", "Formation energy: −2.281 eV per atom, from bcc K (space group Im-3m), α-rhombohedral B (space group R-3m) and O₂ molecules.", "Magnetism: no moments survive from a start with parallel spins.", "Band gap (revPBE+D3): 4.55 eV, direct, at Γ."]}, "run_times": {"this_calculation": ["revPBE+D3 single point, 2 runs (24 atoms): 13 s (5×5×5 k-mesh) and 14 s (28 k-points, spin-polarised) on 4 vCPUs (AMD EPYC).", "revPBE+D3 relaxation (24 atoms, 28 k-points, 6 steps): 14 s on 4 vCPUs (AMD EPYC).", "revPBE+D3 single point with band energies (24 atoms, 28 k-points, bands at 44 k-points): 4 s on 16 vCPUs (AMD EPYC).", "revPBE+D3 single point with band energies (24 atoms, 28 k-points, bands at 3 k-points): 7 s on 4 vCPUs (AMD EPYC).", "s-dftd3, D3 dispersion energies at several volumes (24 atoms): 1 s on 4 vCPUs (Intel Xeon).", "Together these used 4.3 vCPU-minutes."]}}